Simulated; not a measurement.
{"step": "SiCl4* → SiCl3* + Cl*", "covered_by": "Cl*, 6 in the cell, or 6.2 a nm²", "face": "CsCl-type RuSi(110)", "about": "Part of a network of reactions for the thermal atomic layer deposition of RuSi on itself. The slab was cut from the crystal at rev-vdW-DF2's lattice (a = 2.931 Å), and is 6.3 Å thick, with its lowest 50% of atoms held and Ru and Si outermost. In rev-vdW-DF2 it had the lowest surface energy of 8 endings of 5 low-index faces that aren't polar, each in its smallest cell, at chemical potentials midway between those of the film's equilibria with its two neighbouring solids. In rev-vdW-DF2's tests of this slab with Cl, CO and an adatom, a finer k-mesh than the energies' moved an energy of adsorption by up to 0.03 eV (1.5%), a wider cell (where the site was the same) by 0.02 eV (1.1%), and more held layers by 0.04 eV (2.2%), where the percentages are of those energies' mean size. The film is taken to be this form of the crystal, though it may grow in another, or be amorphous.", "method": "Plane-wave PAW DFT in our DFT code. rev-vdW-DF2 made the structures and vibrations, from starts that learned potentials proposed, and r²SCAN+rVV10, optB88-vdW and RPBE are single points on those structures. optB88-vdW is close kin to rev-vdW-DF2, so their agreement shows little. RPBE has no dispersion, so it binds large fragments too weakly, to the slab and to each other. A star marks what is adsorbed. Energies are electronic, with no zero-point energy unless they say so. PET-MAD ran with D3 dispersion. The slab is Ru32Si32, with its lowest 32 atoms held, in a cell of 0.97 nm² by 25 Å, with a dipole correction. Its k-mesh is 2×2 shifted for structures and 3×3 for energies, which are extrapolated from a Gaussian smearing of 0.2 eV. Each energy had a search for lower electronic states. rev-vdW-DF2's also tested for a magnet, and the other methods have spin only where it found one. In a bond or a structure the slab's atoms are marked (s) and the layer's (l), and z is from the slab's highest atom under the layer alone. Atoms count as bonded within 1.22 times the sum of their covalent radii plus 0.1 Å, and hollows of different stacking aren't told apart. Wavenumbers are with the slab held still, so by the reduced mass the stretch of a bond to one of its atoms is too low, by up to about half where that atom is much the lighter. The layer is held still too, so the stretch of a heavy atom's bond to one of its light atoms can be several times too low. The layer's copies are spectators, and whatever the equation names is added to them. Every structure has that same count, which stay whole on the slab but are arranged anew, and its energy is taken against the layer alone, as its own search arranged it, which needn't be the lowest way. What is added can squeeze the spectators into the rest of a small cell, which can cost more than on a wide face at this coverage. Only a metal atom that is added, bare or in a complex, may bond to spectators, and not if one of its ligands is their like. Any other bond to one counts as another species, and so as another step. Whether such a layer would form, or last at a process's temperature, isn't tested here. Each reactant and product is at its lowest found, in a cell of its own with the whole layer. But SiCl4* was sought by landing the free molecule, so a lower form may lie behind a barrier. A path may pass through such a form, and the values still count from the given one.", "the_layer_alone_in_rev-vdW-DF2": {"copies_by_their_bonds": {"Cl to 1 Ru and 1 Si": 4, "Cl to 2 Ru and 1 Si": 2}}, "search": "The learned potential PET-MAD began 18 scans and 40 guesses with the bonds half made, tried tops in 112 further arrangements of the spectators, and refined the lowest. DFT tried 2 of its lowest paths, and a lower one may exist. Moves between sites, of the spectators too, are taken to be faster than the step.", "known_errors": ["Against 15 barriers of small molecules on Ru, Rh, Ir and NiAl, derived from measurements (three are those of functionals that match molecular beams, one of them RPBE), the mean absolute error was 0.41 eV (46% of the mean size) in rev-vdW-DF2, 0.50 (55%) in r²SCAN+rVV10, 0.35 (39%) in optB88-vdW and 0.16 (18%) in RPBE. On average rev-vdW-DF2 put the 7 from the gas 0.56 eV (77%) too low, the 5 splittings on the surface 0.29 eV (31%) too low and the 3 recombinations 0.28 eV (22%) too high. In rev-vdW-DF2, 29 differences between them of over 0.2 eV (0.87 on average) were 58% off, and 86% had the right sign. So rev-vdW-DF2 missed our pass mark (0.2 eV and 25%, with differences under 50% off and 85% right in sign). RPBE met it. Trends between faces are barely tested. No measured case had a halogen, a precursor or a large ligand, or was on Mo or a silicide.", "That check is of clean faces. Among spectators only two values were checked, water's binding among O on Ru and CO's barrier to burning among O on Rh (with 0.44 of a layer, against the measured 0.5), and the mean absolute error was 0.18 eV (20% of the mean size) in rev-vdW-DF2, 0.33 (37%) in r²SCAN+rVV10, 0.18 (21%) in optB88-vdW and 0.27 (30%) in RPBE. These are too few for a pass.", "A lower arrangement may exist. A fragment that is no step's reactant has seldom had such a start.", "Of 161 random states and tops on covered faces, a search twice as long from another seed found one lower by over 0.1 eV for 29 (18%), by 1.12 eV at most, and only a higher one for 25. It found one for 1 of the 2 that had none.", "In 14 random cases with no spin in the narrower cells, VASP's r²SCAN+rVV10 gave the saddles' heights over their two ends within 0.008 eV of this program's on average (1.0% of their mean size), and 0.04 eV at worst."], "outcome": "The top is a saddle that was converged on DFT's forces, with a negative curvature along its mode. DFT relaxations from its two sides gave the structures before and after it. Those could stop at 0.05 eV/Å, so either may be a shelf and no true minimum.", "top_above_the_reactants_eV": {"covered": {"rev-vdW-DF2": 1.6, "r²SCAN+rVV10": 1.88, "optB88-vdW": 1.55, "RPBE": 2.9, "range": "1.35 eV, 68% of their mean size (0.33 eV without RPBE)"}, "clean": {"rev-vdW-DF2": 0.64, "r²SCAN+rVV10": 0.72, "optB88-vdW": 0.72, "RPBE": 1.11}}, "top_above_the_free_molecule_eV": {"covered": {"rev-vdW-DF2": 1.27, "r²SCAN+rVV10": 1.5, "optB88-vdW": 1.09, "RPBE": 3.1, "range": "2.01 eV, 116% of their mean size (0.41 eV without RPBE)", "signs": "agree"}, "clean": {"rev-vdW-DF2": 0.22, "r²SCAN+rVV10": 0.19, "optB88-vdW": 0.21, "RPBE": 1.51}}, "rise_of_the_top_from_the_clean_face_eV": {"rev-vdW-DF2": 1.05, "r²SCAN+rVV10": 1.31, "optB88-vdW": 0.88, "RPBE": 1.59, "range": "0.71 eV, 59% of their mean size (0.43 eV without RPBE)", "signs": "agree"}, "rates": {"about": "By transition-state theory, at kT/h over the highest in free energy of the top and the two sides, with no tunnelling, diffusion or count of equivalent paths. Where two fragments meet, a constant is per site, and is to be multiplied by both coverages. The adsorbate's atoms vibrate harmonically on a rigid slab, with imaginary modes and those under 50 cm⁻¹ raised to that, which understates the entropy of what is loosely bound. They leave out the layer's own vibrations and the entropy of its arrangements. The products apart have no energy here, so no rise to them is counted.", "°C": [200, 300, 400], "forward": {"rev-vdW-DF2_zero_point_change_to_the_top_eV": -0.02, "rev-vdW-DF2_prefactor_over_the_top_at_300_°C_per_s": "4.0e+11", "log10_rate_constant_per_s": {"rev-vdW-DF2": [-5.2, -2.3, -0.2], "r²SCAN+rVV10": [-8.2, -4.7, -2.3], "optB88-vdW": [-4.7, -1.9, 0.2], "RPBE": [-19.1, -13.7, -9.9], "range": [14.4, 11.8, 10.1], "range_without_RPBE": [3.5, 2.8, 2.5]}}, "from_the_gas": {"about": "Of an ideal gas that is trapped at every collision, and then either leaves or takes this step, on 15 sites a nm². It assumes a free way to where the path begins, which may be a ready hole in the layer, so the real chance may be orders of magnitude lower.", "collisions_per_site_and_s_at_10_Pa": [6200.0, 5600.0, 5200.0], "log10_chance_per_collision_if_the_way_in_is_free": {"rev-vdW-DF2": [-18.1, -15.5, -13.7], "r²SCAN+rVV10": [-20.5, -17.6, -15.4], "optB88-vdW": [-16.2, -14.0, -12.4], "RPBE": [-37.5, -31.6, -27.4], "range": [21.3, 17.6, 15.0], "range_without_RPBE": [4.3, 3.6, 3.0]}}}, "in_rev-vdW-DF2": {"apart": {"SiCl4*": "it lies clear of the slab"}, "along_the_path": {"before": {"eV_against_the_top_on_the_structures_mesh": -1.27, "parting_Cl1–Si2_Å": 2.08, "bonded": "Cl to 1 Ru"}, "top": {"eV_against_the_top_on_the_structures_mesh": 0.0, "parting_Cl1–Si2_Å": 2.31, "bonded": "Cl to 1 Ru; Si to 1 Si"}, "after": {"eV_against_the_top_on_the_structures_mesh": -0.59, "parting_Cl1–Si2_Å": 3.6, "bonded": "Cl to 1 Ru and 1 Si; Si to 1 Si"}}, "at_the_top": {"bonds_to_the_slab_Å": {"Cl1–Ru(s)": [2.41], "Si2–Si(s)": [2.74]}, "own_bonds_Å": {"Cl1–Si2": 2.31, "Si2–Cl3": 2.08, "Si2–Cl4": 2.1, "Si2–Cl5": 2.05}, "bader_charge_e": -0.26, "bader_charges_e": {"Cl1": -0.52, "Si2": 2.34, "Cl3": -0.69, "Cl4": -0.69, "Cl5": -0.7}, "work_function_eV": {"the_layer_alone": 5.64, "with_it": 6.24}, "wavenumbers_cm-1": "55i 46 65 72 75 100 142 165 185 200 260 276 424 477 545", "to_the_nearest_spectators_Å": ["Cl4–Cl(l) 3.15", "Cl1–Cl(l) 3.22", "Cl5–Cl(l) 3.33"], "structure_Å": "Cl1 0.00 0.00 2.15; Si2 2.13 -0.17 3.03; Cl3 1.47 0.99 4.63; Cl4 4.13 0.47 3.06; Cl5 2.06 -2.13 3.63; Ru(s) -0.11 -0.28 -0.24; Si(s) 2.46 -0.32 0.32; Cl(l) 7.04 0.69 1.87; Cl(l) -1.82 -2.66 2.15; Cl(l) 4.85 -2.70 1.89"}}, "notes": ["On the clean face, the reactants are still whole on both sides of the saddle, so it only changes how they're bound. ", "In RPBE the reactant lies above the free molecule at this structure, so barriers and rates from that state mean little there."], "run_times": ["a search for a fragment's layers with the learned potential PET-MAD (80 atoms): 1,948 s on 16 vCPUs (AMD EPYC).", "anneals by molecular dynamics, and relaxations with a learned potential, and not DFT (70 atoms): 118 s on one shared H100.", "relaxations with a learned potential, and not DFT (70 atoms): 1 s on one shared H100.", "rev-vdW-DF2 relaxation of a slab in our DFT code, 5 runs (70 atoms): 57 to 112 s each on 16 vCPUs (AMD EPYC, Intel Xeon).", "rev-vdW-DF2 single point on a slab in our DFT code, with a search for lower electronic states, 4 runs (70 to 75 atoms): 36 to 462 s each on 16 vCPUs (AMD EPYC, Intel Xeon).", "a search for a fragment's poses with the learned potential PET-MAD (69 atoms): 514 s on 16 vCPUs (AMD EPYC).", "a search for a step's saddles with the learned potential PET-MAD, 2 runs (69 to 75 atoms): 1,446 to 1,500 s each on 16 vCPUs (AMD EPYC).", "a search for a fragment's poses among spectators with the learned potential PET-MAD (75 atoms): 174 s on 16 vCPUs (AMD EPYC).", "rev-vdW-DF2 search for a saddle and its ends in our DFT code, with the learned potential PET-MAD choosing the steps, 3 runs (75 atoms): 162 to 681 s each on 16 vCPUs (AMD EPYC).", "r²SCAN+rVV10 single point on a slab in our DFT code, with a search for lower electronic states, 2 runs (70 to 75 atoms): 128 to 250 s each on 16 vCPUs (Intel Xeon).", "optB88-vdW single point on a slab in our DFT code, with a search for lower electronic states, 2 runs (70 to 75 atoms): 32 to 90 s each on 16 vCPUs (AMD EPYC, Intel Xeon).", "RPBE single point on a slab in our DFT code, with a search for lower electronic states, 2 runs (70 to 75 atoms): 31 to 47 s each on 16 vCPUs (Intel Xeon).", "rev-vdW-DF2 force constants of an adsorbate by finite differences in our DFT code (75 atoms): 373 s on 16 vCPUs (AMD EPYC)."]}